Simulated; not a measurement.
{"formula": "Cs2CoI5", "space_group": "I4mm", "property": "relaxed structure and formation energy", "method": {"name": "r²SCAN+U+rVV10 (U = 2.3 eV on Co)", "program": "dft", "known_error": "On oxides and halides with a U in our tests, it missed measured formation enthalpies by 0.03 eV per atom and volumes by 2% on average. Its competing phases and elements may have used any of our builds. Put on one zero, their energies agreed within 0.13 meV per atom in nine of ten, but about one magnetic run in fifty ended in another state."}, "notes": ["A learned potential took the relaxation's first steps, and DFT finished it. No distortion of lower symmetry was looked for, except any that an order of spins or orbitals brings, so the crystal may be unstable against one.", "The values with spin–orbit coupling rest on a further run, with no atom moved and the spins started along c. All the others leave it out.", "The hull is built from a list of measured and predicted phases of these elements, in the same method. Most of those were relaxed by a learned potential and then loosely by DFT, which in a few left the potential's cell as it was.", "The energies of the metals with a U, and of O₂, F₂ and Cl₂, each have a shift that is fitted to measured formation enthalpies.", "A label such as I1 counts that element's sites, in the structure's order.", "The formation energy is relative to bcc Cs, Co's fitted energy and solid I₂.", "Our list of phases has no other structure of this formula, so none was compared.", "In our tests on five chlorides and bromides, the gap in r²SCAN with a U was up to 1.5 eV too narrow.", "With spin–orbit coupling a gap in r²SCAN+U+rVV10 is usually too narrow, so it needn't be nearer the real one than the gap without.", "r²SCAN+U+rVV10 can choose the wrong magnetic order, or give one to a crystal that really has none."], "caution": "Some of these results are doubtful; see the notes after them.", "values": {"formation_energy_eV_per_atom": -0.947, "energy_above_hull_meV_per_atom": 97, "band_gap_eV": 0.17, "gap_is_direct": false, "least_direct_gap_eV": 0.22, "density_g_per_cm3": 4.44, "volume_Å3_per_atom": 44.88, "magnetic_order": "ferromagnetic", "kind_of_order_is_decided_in_this_method": true, "net_moment_μB_per_formula_unit": 2.0, "formation_energy_with_spin_orbit_eV_per_atom": -0.94, "band_gap_with_spin_orbit_eV": 0.0, "dimensions_of_bonding": 3, "is_polar": true, "nearest_neighbours_Å": {"Co–I": 2.68, "Cs–I": 3.93}, "neighbours": {"Cs": "10 I (4 at 3.93, 4 at 3.95 and 2 at 4.17 Å)", "Co": "5 I (4 at 2.68 and 1 at 2.70 Å) [CoI₅ square pyramid]", "I1": "1 Co at 2.70 Å and 4 Cs at 4.17 Å", "I2": "1 Co at 2.68 Å and 4 Cs (2 at 3.93 and 2 at 3.95 Å)"}, "lowest_mixture_of_other_formulas": [{"formula": "Cs2CoI4", "space_group": "P2_1/m", "share_of_atoms": 0.656, "formation_energy_eV_per_atom": -1.188, "structure_is_by_analogy": true}, {"formula": "CsI3", "space_group": "Pnma", "share_of_atoms": 0.25, "formation_energy_eV_per_atom": -0.954, "structure_is_from": "the Materials Project"}, {"formula": "CoI2", "space_group": "P-3m1", "share_of_atoms": 0.094, "formation_energy_eV_per_atom": -0.276, "structure_is_from": "the Materials Project"}], "energy_above_that_mixture_meV_per_atom": 97}, "structure": {"cell": {"a": 8.278, "c": 10.48}, "sites": [["Cs", "4b", 0, 0.5, 0], ["Co", "2a", 0, 0, 0.2061], ["I", "2a", 0, 0, 0.9489], ["I", "8c", 0.2251, 0.2251, 0.2515]], "relaxed_in": "r²SCAN+U+rVV10 (U = 2.3 eV on Co)", "before_relaxation": {"source": "a guess, made by putting other elements into a known structure and scaling its cell", "space_group": "I4mm", "cell": {"a": 8.515, "c": 10.943}, "sites": [["Cs", "4b", 0, 0.5, 0], ["Co", "2a", 0, 0, 0.2181], ["I", "2a", 0, 0, 0.9711], ["I", "8c", 0.2169, 0.2169, 0.2519]]}}, "notes_on_the_results": {"notes": ["Occupations of the d shells' natural orbitals, out of 1 for each spin, with U = 2.3 eV on Co: Co, majority 1.00 × 3, 0.99, 0.92 and minority 0.99 × 2, 0.32, 0.13, 0.06.", "The electrons with a U may settle in several states, and this is the lowest that a search found in this cell. The orbitals with a U have less symmetry than the starting structure, and the atoms were free to follow.", "The band gap is indirect, from Γ to the zone-boundary point k = (0.5, 0.5, 0.5). Both edges of the gap belong to the majority spin. The least direct gap within one spin lies at the zone-boundary point k = (0.5, 0.5, 0). Here k is in the reciprocal axes of the conventional cell.", "With spin–orbit coupling it has no gap, as the valence and conduction bands, of both spins together, overlap by at least 0.05 eV."]}, "run_times": {"relaxation_and_ground_state": ["The learned potential PET-OMat, first guess at the structure, which DFT may not use (8 atoms): 12 s on 4 vCPUs (AMD EPYC).", "r²SCAN+U+rVV10 single point, 10 runs (8 atoms): from 14 s (16 k-points, spin-polarised, light settings) to 27 s (48 k-points, spin-polarised, light settings) on 4 vCPUs (Intel Xeon), summing to 3.3 min.", "r²SCAN+U+rVV10 single point, 4 runs (spin-polarised): from 16 s (8 atoms, 128 k-points) to 46 s (32 atoms, 12 k-points, light settings) on 16 vCPUs (Intel Xeon), summing to 2.0 min.", "r²SCAN+U+rVV10 search for the lowest filling of the orbitals, 2 runs (8 atoms, 2×2×2 k-mesh, spin-polarised, light settings): 38 s to 5.4 min each on 4 vCPUs (Intel Xeon).", "r²SCAN+U+rVV10 relaxation, 6 runs (spin-polarised): from 40 s (8 atoms, 5×5×5 k-mesh, 4 steps) to 6.6 min (32 atoms, 64 k-points, 4 steps) on 16 vCPUs (Intel Xeon), summing to 13 min.", "r²SCAN+U+rVV10 single point with band energies, 2 runs (8 atoms, 256 k-points, spin-polarised): 56 s (bands at 92 k-points) and 63 s (bands at 48 k-points) on 16 vCPUs (Intel Xeon).", "r²SCAN+U+rVV10 single point with band energies (8 atoms, 45 k-points, bands at 15 k-points, spin-polarised): 46 s on 4 vCPUs (Intel Xeon).", "r²SCAN+U+rVV10+SOC single point with band energies (8 atoms, 45 k-points, bands at 15 k-points): 22 s on 16 vCPUs (Intel Xeon).", "Together these used 5.2 vCPU-hours."]}}